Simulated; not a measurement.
{"material": "amorphous GeO₂", "defect": "Ti in place of Ge", "method": "These results are calculated by density functional theory, in the hybrid HSE06 unless a key names another functional. The film is modelled by 6 periodic cells, with no surface, which were chosen from 11 for a low energy and a wide gap. First the learned potential PET-MAD-S 1.6 quenched them from the melt at about 60 K/ps, with springs to keep hot anions from pairing. r²SCAN then aged each by keeping whichever of over 100 local disturbances lowered it, and r²SCAN+rVV10 relaxed it to zero stress. Plain r²SCAN then relaxed its atoms once more. Each site is a random Ge atom of a cell. The film only relaxes about the defect, and isn't melted or annealed with it, so an impurity that was there during growth may be bonded otherwise. Our plane-wave PAW DFT code relaxed each charge at fixed volume and spin, first in r²SCAN (500 eV) from distorted starts and from the neighbouring charges' structures, and then in HSE06 (450 eV) from the best of those, at the k-point (¼, ¼, ¼), with Γ too for the band edges. Spin–orbit coupling and zero-point motion are left out. Charged cells have Kumagai and Oba's correction, and vertical levels that of Gake et al., both in our own code, with the film's dielectric constants from perturbation theory in r²SCAN, at Γ in one to three of its cells.", "known_error": "In our tests, mostly on vacancies, H and main-group guests in oxides and nitrides, a site's thermodynamic level in HSE06 moved by 0.05 eV in VASP at the same structures (root mean square), by 0.2 in a cell four times as large, and by 0.2 with 60% more starts, which moved a mean of six sites by 0.1. Most hardly moved, and a few by 1 eV or more. Those starts moved HSE06's vertical levels by 0.4 eV, and formation energies in both HSE06 and r²SCAN by 0.2, apart from two sites in Si₃N₄. Where we compared them, HSE06's gaps of such cells lay from about 1.5 eV under measured ones (SiO₂ and AlN) to about 1 over (Nb₂O₅), so whether a level near an edge is in a real film's gap isn't settled.", "check_against_measurements": "In HSE06, eleven vertical levels in amorphous oxides were 0.9 eV from measured absorption, photoemission and detrapping energies (root mean square), which misses our bar of 0.6, though an absorption also has the attraction that these leave out. The error in a change was 1.2 eV, against 2.1 for predicting none. HSE06's thermodynamic levels in two silicate glasses failed against redox potentials in melts: under 80% of pairs were in order, and changes were worse than predicting none. A melt compensates each charge and these cells don't, and the errors follow the defect's charge, by about 1 eV for each unit.", "definitions": "A level is the Fermi level at which two relaxed charges are equal in energy, whatever barrier lies between them. A vertical level keeps the atoms of its first charge, and has no attraction between electron and hole. Each method's edges are its own highest filled and lowest empty levels of the same cell with nothing added. They can be tail states, and they and the film's own traps can lie on the miscoordinated atoms that a fast quench leaves. U is the level at which a charge gains an electron less that at which it loses one. It is given only at sites where every carrier is on or beside the defect, and the spin on the Ti changes in both steps with no bond between anions made or broken, so its mean needn't be the difference of the mean levels. A carrier counts as spread if under about half of it lies in a sphere of 15 atoms' volume. So small a cell can't hold a shallow, hydrogen-like state. A state with no unpaired electron is spin-restricted. Each method has its own state of each charge, which is the lowest that it found, except that one with a spread carrier has to be 0.7 eV lower to count, and one with a carrier trapped elsewhere 0.5 eV. Charges that weren't tried can be lower, as the film itself can trap further carriers. A bond is any contact within 0.45 Å of the covalent radii's sum that no third atom bridges at over 80°. Formation energies have the Fermi level at the method's own valence edge, and exchange atoms with ω-Ti and Ge. They leave out what the glass itself gained, where undoing the defect shows a gain. If the Ti held all the change, its formal valence would be the charge plus 4. An atom's spin or share is that in its Voronoi cell.", "charges_tried": ["+1", "0", "−1", "−2"], "site": "3 of 6", "place_angstrom": [8.64, 4.11, 6.23], "bonds_of_the_Ge_that_was_there_in_r2scan": "O at 1.73, O at 1.74, O at 1.75, O at 1.77 Å", "the_host_cells_atoms_by_number_of_bonds_in_r2scan": {"Ge": {"4": 36}, "O": {"2": 72}}, "structure_before_relaxing_made_from_the_r2scan_host": {"lattice_angstrom": [[11.871, 0.337, -0.143], [0.337, 11.503, -0.163], [-0.143, -0.163, 11.832]], "positions_angstrom": {"Ge1": [6.49, 5.72, 2.57], "Ge2": [10.63, 5.95, 10.09], "Ge3": [8.66, 0.97, 2.35], "Ge4": [1.53, 6.76, 9.7], "Ge5": [4.38, 7.47, 6.93], "Ge6": [0.75, 2.35, 8.6], "Ge7": [7.07, 1.89, 9.2], "Ge8": [2.0, 2.02, 1.75], "Ge9": [11.28, 3.76, 1.53], "Ge10": [10.43, 9.79, 6.23], "Ge11": [10.94, 9.11, 3.03], "Ge12": [4.74, 0.14, 9.96], "Ge13": [5.95, 2.52, 6.36], "Ge14": [2.96, 2.74, 10.77], "Ge15": [10.2, 1.43, 7.1], "Ge16": [7.87, 9.61, 2.32], "Ge17": [10.35, 2.69, 4.35], "Ge18": [2.46, -0.08, 8.07], "Ge19": [8.98, 5.79, 0.71], "Ge20": [9.36, 3.16, 10.89], "Ge21": [9.09, 7.11, 7.65], "Ge22": [11.99, 11.28, 1.02], "Ge23": [6.32, 7.17, 9.45], "Ge24": [1.17, 9.81, 10.39], "Ge25": [5.7, 9.36, 11.66], "Ge26": [5.48, 4.32, 10.56], "Ge27": [6.53, 2.87, 1.51], "Ge28": [1.08, 4.96, 7.02], "Ge29": [4.41, 2.28, 3.77], "Ge30": [5.75, 7.99, 4.33], "Ge31": [1.73, 9.08, 6.42], "Ge32": [0.99, 6.77, 4.46], "Ge33": [3.48, 6.62, 2.73], "Ge34": [3.84, 4.47, 5.81], "Ge35": [3.2, 8.12, 0.17], "O36": [11.49, 7.48, 3.33], "O37": [11.06, 1.67, 5.58], "O38": [2.1, 1.61, 7.77], "O39": [6.76, 9.13, 3.55], "O40": [5.52, 8.43, 6.01], "O41": [2.46, 7.19, 1.43], "O42": [9.08, 2.77, 7.31], "O43": [4.82, 8.44, 0.72], "O44": [2.28, 10.72, 6.39], "O45": [10.09, 0.27, 1.73], "O46": [4.38, 3.99, 4.21], "O47": [9.88, 4.24, 5.01], "O48": [7.93, 7.46, 8.9], "O49": [0.08, 3.75, 7.76], "O50": [7.67, 6.58, 1.54], "O51": [3.05, 7.05, 10.5], "O52": [8.33, 4.36, -0.11], "O53": [6.54, 6.42, 4.16], "O54": [0.44, 5.8, 10.69], "O55": [4.79, 3.66, 7.03], "O56": [0.74, 8.33, 9.57], "O57": [7.11, 3.57, 5.57], "O58": [8.68, 1.9, 9.9], "O59": [10.59, 2.71, 0.29], "O60": [4.82, 10.84, 11.33], "O61": [4.43, 10.92, 8.32], "O62": [7.86, 1.84, 1.06], "O63": [2.23, 5.81, 3.68], "O64": [4.19, 7.98, 3.56], "O65": [1.06, 0.57, 1.58], "O66": [0.29, 6.03, 5.89], "O67": [5.19, 6.67, 8.23], "O68": [9.32, 8.48, 6.59], "O69": [6.66, 1.46, 7.54], "O70": [6.44, 0.49, 10.02], "O71": [2.78, 1.84, 3.31], "O72": [0.3, 9.51, 2.17], "O73": [10.33, 5.21, 1.71], "O74": [7.35, 9.62, 0.65], "O75": [1.84, 11.0, 9.33], "O76": [2.95, 8.32, 7.47], "O77": [11.46, 2.91, 3.05], "O78": [10.56, 6.72, 8.52], "O79": [6.13, 5.95, 10.69], "O80": [3.72, 4.3, 10.41], "O81": [9.85, 11.31, 6.92], "O82": [3.98, 1.7, 9.82], "O83": [1.92, 5.91, 8.23], "O84": [11.67, 10.81, 11.13], "O85": [1.7, 8.34, 4.85], "O86": [10.59, 10.02, 4.5], "O87": [3.21, 2.17, 0.51], "O88": [3.9, 6.21, 5.83], "O89": [6.46, 3.53, 9.34], "O90": [1.13, 3.53, 1.41], "O91": [9.57, 6.65, 11.31], "O92": [7.99, 11.25, 2.85], "O93": [11.98, 9.39, 6.93], "O94": [5.69, 3.48, 0.15], "O95": [11.3, 1.53, 8.46], "O96": [8.88, 1.99, 3.73], "O97": [5.07, 1.51, 5.2], "O98": [4.82, 5.72, 2.0], "O99": [5.89, 8.75, 10.04], "O100": [9.41, 8.8, 2.23], "O101": [2.19, 4.01, 6.08], "O102": [1.3, 2.78, 10.2], "O103": [5.44, 1.89, 2.43], "O104": [2.25, 9.48, 11.74], "O105": [10.28, 4.25, 9.87], "O106": [7.13, 4.12, 2.59], "O107": [8.41, 5.7, 6.88], "Ti108": [8.64, 4.11, 6.23]}}, "gap_in_hse06_ev": 5.15, "gap_in_r2scan_ev": 3.84, "levels": [{"charges": "+1/0", "above_valence_edge_in_hse06_ev": 0.38, "below_conduction_edge_in_hse06_ev": 4.77, "above_valence_edge_in_r2scan_ev": -0.31, "notes_on_hse06": ["Here the spin changes on the atoms beside the Ti, and hardly on the Ti itself."]}, {"charges": "0/−1", "above_valence_edge_in_hse06_ev": 5.54, "below_conduction_edge_in_hse06_ev": -0.39, "notes_on_hse06": ["Here it lies above the conduction edge, so charge −1 is at best metastable."]}, {"charges": "−1/−2", "above_valence_edge_in_hse06_ev": null, "below_conduction_edge_in_hse06_ev": null, "notes_on_hse06": ["Here there is no value, as a carrier is spread over the cell at charge −2."]}], "vertical_levels": [{"from_charge": "+1", "to_charge": "0", "above_valence_edge_in_hse06_ev": 2.05, "below_conduction_edge_in_hse06_ev": 3.1}, {"from_charge": "−1", "to_charge": "0", "above_valence_edge_in_hse06_ev": 3.84, "below_conduction_edge_in_hse06_ev": 1.31}], "states_in_hse06": [{"charge": "+1", "unpaired_electrons": 1, "carriers": "on or beside the defect", "lowest_of_the_charges_tried_at_fermi_levels": "below 0.38 eV", "formation_energy_in_r2scan_ev": -4.1, "correction_included_in_hse06_ev": 0.31, "bonds_of_the_added_Ti": "O at 1.75, O at 1.77, O at 1.79, O at 1.95 Å", "atoms_with_most_spin": [{"atom": "O57", "spin": 0.6, "from_the_added_atom_angstrom": 1.9, "bonds": "Ge at 1.79, Ti at 1.95 Å"}, {"atom": "O55", "spin": 0.38, "from_the_added_atom_angstrom": 3.6, "bonds": "Ge at 1.78, Ge at 1.80 Å"}], "other_minima": [{"uncorrected_energy_over_this_in_hse06_ev": 0.4, "unpaired_electrons": 1}], "unpaired_electrons_tried_in_either_method": [1], "starts": {"HSE06": 3, "r²SCAN": 9}, "largest_force_ev_per_angstrom": 0.045, "relaxed_positions_of_atoms_that_moved_over_0.15_angstrom": {"Ge13": [5.89, 2.26, 6.31], "Ge21": [9.06, 7.27, 7.71], "Ge34": [3.95, 4.53, 5.71], "O39": [6.94, 9.02, 3.62], "O42": [9.08, 2.77, 7.14], "O55": [5.12, 3.78, 6.85], "O57": [6.94, 3.46, 5.48], "O66": [0.41, 5.94, 5.84], "O97": [4.89, 1.39, 5.21], "O101": [2.42, 3.98, 6.26], "O107": [8.5, 5.84, 6.88]}}, {"charge": "0", "unpaired_electrons": 0, "lowest_of_the_charges_tried_at_fermi_levels": "above 0.38 eV", "formation_energy_in_r2scan_ev": -4.4, "bonds_of_the_added_Ti": "O at 1.79, O at 1.79, O at 1.80, O at 1.81 Å", "unpaired_electrons_tried_in_either_method": [0], "starts": {"HSE06": 3, "r²SCAN": 7}, "largest_force_ev_per_angstrom": 0.01, "relaxed_positions_of_atoms_that_moved_over_0.15_angstrom": {"O77": [11.38, 2.76, 2.95], "O78": [10.53, 6.87, 8.58], "O96": [8.9, 1.83, 3.79], "O107": [8.52, 5.86, 6.83]}}, {"charge": "−1", "unpaired_electrons": 1, "carriers": "on or beside the defect", "correction_included_in_hse06_ev": 0.25, "bonds_of_the_added_Ti": "O at 1.84, O at 1.86, O at 1.91, O at 2.11 Å", "atoms_with_most_spin": [{"atom": "Ti108", "spin": 0.89}], "other_minima": [{"uncorrected_energy_over_this_in_hse06_ev": 0.25, "unpaired_electrons": 1, "carriers": "some spread over the cell"}], "unpaired_electrons_tried_in_either_method": [1], "starts": {"HSE06": 2, "r²SCAN": 9}, "largest_force_ev_per_angstrom": 0.017, "relaxed_positions_of_atoms_that_moved_over_0.15_angstrom": {"Ge7": [7.34, 1.85, 8.92], "Ge8": [1.92, 2.09, 1.63], "Ge9": [11.21, 3.8, 1.74], "Ge12": [4.93, 0.19, 9.84], "Ge13": [5.7, 2.28, 6.3], "Ge14": [3.05, 2.78, 10.65], "Ge15": [10.08, 1.31, 7.25], "Ge17": [10.26, 2.77, 4.52], "Ge26": [5.64, 4.24, 10.39], "Ge29": [4.27, 2.22, 3.68], "O37": [10.81, 1.57, 5.68], "O42": [8.68, 2.34, 7.57], "O45": [9.99, 0.2, 1.63], "O47": [9.79, 4.17, 5.35], "O48": [7.97, 7.71, 9.02], "O55": [4.61, 3.51, 6.97], "O57": [6.92, 3.24, 5.54], "O58": [8.73, 1.84, 10.09], "O59": [10.5, 2.73, 0.53], "O60": [5.0, 10.96, 11.26], "O65": [0.95, 0.67, 1.4], "O69": [6.29, 1.27, 7.55], "O70": [6.63, 0.51, 9.88], "O71": [2.67, 1.79, 3.17], "O73": [10.25, 5.25, 1.85], "O77": [11.47, 3.04, 3.29], "O79": [6.26, 5.87, 10.6], "O80": [3.88, 4.27, 10.2], "O81": [9.9, 11.14, 7.11], "O87": [3.16, 2.34, 0.44], "O89": [6.66, 3.49, 9.18], "O94": [5.72, 3.43, 0.0], "O96": [8.92, 2.16, 3.59], "O97": [4.77, 1.35, 5.11], "O105": [10.33, 4.2, 10.03], "O107": [8.22, 5.86, 7.04], "Ti108": [8.25, 4.09, 6.47]}}, {"charge": "−2", "unpaired_electrons": 2, "carriers": "some spread over the cell", "bonds_of_the_added_Ti": "O at 1.84, O at 1.86, O at 1.91, O at 2.10 Å", "atoms_with_most_spin": [{"atom": "Ti108", "spin": 0.9}], "other_minima": [{"uncorrected_energy_over_this_in_hse06_ev": 0.24, "unpaired_electrons": 0}], "unpaired_electrons_tried_in_either_method": [0, 2], "starts": {"HSE06": 5, "r²SCAN": 13}, "largest_force_ev_per_angstrom": 0.044, "relaxed_positions_of_atoms_that_moved_over_0.15_angstrom": {"Ge7": [7.34, 1.86, 8.93], "Ge8": [1.93, 2.07, 1.62], "Ge9": [11.22, 3.81, 1.75], "Ge12": [4.93, 0.2, 9.84], "Ge13": [5.69, 2.28, 6.3], "Ge14": [3.06, 2.78, 10.64], "Ge15": [10.07, 1.32, 7.26], "Ge17": [10.27, 2.79, 4.51], "Ge20": [9.37, 3.12, 11.04], "Ge26": [5.63, 4.26, 10.39], "Ge29": [4.27, 2.21, 3.69], "O37": [10.81, 1.6, 5.7], "O42": [8.68, 2.37, 7.58], "O43": [4.8, 8.6, 0.77], "O45": [9.98, 0.18, 1.6], "O46": [4.24, 3.91, 4.16], "O47": [9.76, 4.2, 5.31], "O48": [7.98, 7.72, 9.02], "O55": [4.59, 3.5, 6.96], "O57": [6.9, 3.24, 5.54], "O58": [8.73, 1.85, 10.1], "O59": [10.5, 2.73, 0.55], "O60": [4.98, 10.98, 11.25], "O65": [0.94, 0.66, 1.39], "O69": [6.29, 1.28, 7.55], "O70": [6.63, 0.51, 9.88], "O71": [2.67, 1.77, 3.16], "O73": [10.26, 5.26, 1.85], "O77": [11.49, 3.05, 3.3], "O79": [6.26, 5.88, 10.62], "O80": [3.87, 4.28, 10.21], "O81": [9.86, 11.16, 7.09], "O87": [3.17, 2.32, 0.44], "O89": [6.65, 3.5, 9.18], "O94": [5.72, 3.43, 0.01], "O96": [8.94, 2.14, 3.58], "O97": [4.77, 1.34, 5.12], "O101": [2.07, 4.09, 6.01], "O105": [10.35, 4.2, 10.05], "O107": [8.22, 5.85, 7.06], "Ti108": [8.24, 4.09, 6.47]}}]}